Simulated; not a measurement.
{"series": "Gases splitting across Y–O in amorphous Y₂O₃", "what_changes": "the gas", "about": "These values are gathered from the members' own records, and the series may have further members that aren't given here. A pair of members is compared in the methods that have both. The methods disagree on it if two put it in opposite orders, each by more than any stated margin, and it's otherwise too close to tell if one is within that margin. Signs are counted likewise. A percentage is null where the mean size is within the margin. Agreement between methods doesn't show that they're right.", "quantities": [{"quantity": "the lowest top over the free gas, in eV", "methods_and_checks": ["Plane-wave PAW DFT in VASP 6.6.1, at Γ, in periodic amorphous cells with no surface, which a learned potential quenched or annealed and DFT relaxed. The learned potential PET-MAD searched the bonds, and r²SCAN+rVV10 repeated a few. The other methods are single points at its structures. A molecule H–Y splits across a bond M–X, to give M–Y and X–H. It reacts, with no second one to help it, and energies have no zero-point term. A top is a path's highest saddle, and its barrier counts from the lowest minimum found before it, inside the film. A lowest value is among the few bonds that DFT repeated, and a typical one is a mean over about three near the potential's median. Energies over the free gas include the strain of making room in a cell of fixed volume, which a surface would spare, and which can outweigh the bonds' own energies in a dense film or for a large molecule. At a metal, Y usually ends among several cations, of which M is only one and needn't be the nearest, so a film's different bonds can give much the same products. In a silicate X may have no second Si, so that the reaction there cuts no bridge between two Si. These reactions missed our thin check against measurements: the lowest energies of reaction were about 1.1 eV (530%) too low, the measured ones lay between our lowest and typical ones, and one of three orders was wrong. In small molecules all four functionals put such tops about 0.2 eV (15%) under CCSD(T)'s, so their agreement doesn't bound the error. A typical value is also unsure by about 0.2 eV (11 to 27%), from the choice of bonds. In films with a metal, a harder search moved values by up to 0.4 eV (about half their size), and a large molecule's typical ones by far more."], "members": [{"member": "H₂", "note": "Of the 5 bonds studied, the molecule falls apart from a start with the bond already open at 1 and splits at another bond first at 1. The lowest start from which it falls apart lies about 1.4 eV over the free gas, in r²SCAN+rVV10.", "r²SCAN+rVV10": 0.25, "r²SCAN": 0.37, "rev-vdW-DF2": 0.33, "PBE0-D3(BJ)": 0.16}, {"member": "NH₃", "note": "M and X stay bonded.", "r²SCAN+rVV10": -0.21, "r²SCAN": 0.14, "rev-vdW-DF2": -0.03, "PBE0-D3(BJ)": -0.14}, {"member": "H₂O", "note": "Of the 5 bonds studied, the molecule falls apart with no barrier once it's put there at 1 and falls apart from a start with the bond already open at 3. The lowest start from which it falls apart lies about 1.1 eV under the free gas, in r²SCAN+rVV10."}, {"member": "HF", "note": "Of the 6 bonds studied, the molecule falls apart with no barrier once it's put there at 5 and falls apart from a start with the bond already open at 1. The lowest start from which it falls apart lies about 1.0 eV under the free gas, in r²SCAN+rVV10. By the potential, the molecule splits at another bond first at 4 of 24 random bonds, so it may have easier ways to react."}, {"member": "HCl", "note": "Of the 6 bonds studied, the molecule falls apart with no barrier once it's put there at 6. The lowest start with no barrier lies about 0.4 eV over the free gas, in r²SCAN+rVV10."}, {"member": "HBr", "note": "Of the 5 bonds studied, the molecule falls apart with no barrier once it's put there at 4 and falls apart from a start with the bond already open at 1. The lowest start from which it falls apart lies about 0.4 eV over the free gas, in r²SCAN+rVV10."}], "agreement": {"margin": 0.1, "all methods": {"on_each_member's_sign": {"agree": 1, "disagree": 1}, "on_each_pair's_order": {"agree": 1, "disagree": 0}}, "r²SCAN against r²SCAN+rVV10": {"on_each_member's_sign": {"agree": 1, "disagree": 1}, "on_each_pair's_order": {"agree": 1, "disagree": 0}, "mean_difference": 0.235, "mean_absolute_difference_as_percent_of_the_mean_size": 102.2, "mean_absolute_difference_in_changes_between_members_as_percent_of_their_mean_size": 50.0}, "rev-vdW-DF2 against r²SCAN+rVV10": {"on_each_member's_sign": {"agree": 1, "disagree": 0, "too_close_to_tell": 1}, "on_each_pair's_order": {"agree": 1, "disagree": 0}, "mean_difference": 0.13, "mean_absolute_difference_as_percent_of_the_mean_size": 56.5, "mean_absolute_difference_in_changes_between_members_as_percent_of_their_mean_size": 21.7}, "PBE0-D3(BJ) against r²SCAN+rVV10": {"on_each_member's_sign": {"agree": 2, "disagree": 0}, "on_each_pair's_order": {"agree": 1, "disagree": 0}, "mean_difference": -0.01, "mean_absolute_difference_as_percent_of_the_mean_size": 34.8, "mean_absolute_difference_in_changes_between_members_as_percent_of_their_mean_size": 34.8}}}, {"quantity": "the barrier at the bond with the lowest top, in eV", "methods_and_checks": ["Plane-wave PAW DFT in VASP 6.6.1, at Γ, in periodic amorphous cells with no surface, which a learned potential quenched or annealed and DFT relaxed. The learned potential PET-MAD searched the bonds, and r²SCAN+rVV10 repeated a few. The other methods are single points at its structures. A molecule H–Y splits across a bond M–X, to give M–Y and X–H. It reacts, with no second one to help it, and energies have no zero-point term. A top is a path's highest saddle, and its barrier counts from the lowest minimum found before it, inside the film. A lowest value is among the few bonds that DFT repeated, and a typical one is a mean over about three near the potential's median. Energies over the free gas include the strain of making room in a cell of fixed volume, which a surface would spare, and which can outweigh the bonds' own energies in a dense film or for a large molecule. At a metal, Y usually ends among several cations, of which M is only one and needn't be the nearest, so a film's different bonds can give much the same products. In a silicate X may have no second Si, so that the reaction there cuts no bridge between two Si. These reactions missed our thin check against measurements: the lowest energies of reaction were about 1.1 eV (530%) too low, the measured ones lay between our lowest and typical ones, and one of three orders was wrong. In small molecules all four functionals put such tops about 0.2 eV (15%) under CCSD(T)'s, so their agreement doesn't bound the error. A typical value is also unsure by about 0.2 eV (11 to 27%), from the choice of bonds. In films with a metal, a harder search moved values by up to 0.4 eV (about half their size), and a large molecule's typical ones by far more."], "members": [{"member": "H₂", "note": "Of the 5 bonds studied, the molecule falls apart from a start with the bond already open at 1 and splits at another bond first at 1.", "r²SCAN+rVV10": 0.17, "r²SCAN": 0.18, "rev-vdW-DF2": 0.19, "PBE0-D3(BJ)": 0.18}, {"member": "NH₃", "note": "M and X stay bonded.", "r²SCAN+rVV10": 0.1, "r²SCAN": 0.1, "rev-vdW-DF2": 0.12, "PBE0-D3(BJ)": 0.06}, {"member": "H₂O", "note": "Of the 5 bonds studied, the molecule falls apart with no barrier once it's put there at 1 and falls apart from a start with the bond already open at 3."}, {"member": "HF", "note": "Of the 6 bonds studied, the molecule falls apart with no barrier once it's put there at 5 and falls apart from a start with the bond already open at 1. By the potential, the molecule splits at another bond first at 4 of 24 random bonds, so it may have easier ways to react."}, {"member": "HCl", "note": "Of the 6 bonds studied, the molecule falls apart with no barrier once it's put there at 6."}, {"member": "HBr", "note": "Of the 5 bonds studied, the molecule falls apart with no barrier once it's put there at 4 and falls apart from a start with the bond already open at 1."}], "agreement": {"margin": 0.1, "all methods": {"on_each_member's_sign": {"agree": 1, "disagree": 0, "too_close_to_tell": 1}, "on_each_pair's_order": {"agree": 0, "disagree": 0, "too_close_to_tell": 1}}, "r²SCAN against r²SCAN+rVV10": {"on_each_member's_sign": {"agree": 1, "disagree": 0, "too_close_to_tell": 1}, "on_each_pair's_order": {"agree": 0, "disagree": 0, "too_close_to_tell": 1}, "mean_difference": 0.005, "mean_absolute_difference_as_percent_of_the_mean_size": 3.7, "mean_absolute_difference_in_changes_between_members_as_percent_of_their_mean_size": null}, "rev-vdW-DF2 against r²SCAN+rVV10": {"on_each_member's_sign": {"agree": 1, "disagree": 0, "too_close_to_tell": 1}, "on_each_pair's_order": {"agree": 0, "disagree": 0, "too_close_to_tell": 1}, "mean_difference": 0.02, "mean_absolute_difference_as_percent_of_the_mean_size": 14.8, "mean_absolute_difference_in_changes_between_members_as_percent_of_their_mean_size": null}, "PBE0-D3(BJ) against r²SCAN+rVV10": {"on_each_member's_sign": {"agree": 1, "disagree": 0, "too_close_to_tell": 1}, "on_each_pair's_order": {"agree": 0, "disagree": 0, "too_close_to_tell": 1}, "mean_difference": -0.015, "mean_absolute_difference_as_percent_of_the_mean_size": 18.5, "mean_absolute_difference_in_changes_between_members_as_percent_of_their_mean_size": null}}}, {"quantity": "the lowest energy of reaction, in eV", "methods_and_checks": ["Plane-wave PAW DFT in VASP 6.6.1, at Γ, in periodic amorphous cells with no surface, which a learned potential quenched or annealed and DFT relaxed. The learned potential PET-MAD searched the bonds, and r²SCAN+rVV10 repeated a few. The other methods are single points at its structures. A molecule H–Y splits across a bond M–X, to give M–Y and X–H. It reacts, with no second one to help it, and energies have no zero-point term. A top is a path's highest saddle, and its barrier counts from the lowest minimum found before it, inside the film. A lowest value is among the few bonds that DFT repeated, and a typical one is a mean over about three near the potential's median. Energies over the free gas include the strain of making room in a cell of fixed volume, which a surface would spare, and which can outweigh the bonds' own energies in a dense film or for a large molecule. At a metal, Y usually ends among several cations, of which M is only one and needn't be the nearest, so a film's different bonds can give much the same products. In a silicate X may have no second Si, so that the reaction there cuts no bridge between two Si. These reactions missed our thin check against measurements: the lowest energies of reaction were about 1.1 eV (530%) too low, the measured ones lay between our lowest and typical ones, and one of three orders was wrong. In small molecules all four functionals put such tops about 0.2 eV (15%) under CCSD(T)'s, so their agreement doesn't bound the error. A typical value is also unsure by about 0.2 eV (11 to 27%), from the choice of bonds. In films with a metal, a harder search moved values by up to 0.4 eV (about half their size), and a large molecule's typical ones by far more."], "members": [{"member": "H₂", "note": "M and X stay bonded.", "r²SCAN+rVV10": -0.11, "r²SCAN": 0.02, "rev-vdW-DF2": 0.02, "PBE0-D3(BJ)": -0.27}, {"member": "NH₃", "note": "With the gas taken from the path's start, the film relaxes to a form 1.18 eV over its first, so energies over the bare film may be too high by as much, and the barrier off by as much.", "r²SCAN+rVV10": -0.62, "r²SCAN": -0.32, "rev-vdW-DF2": -0.38, "PBE0-D3(BJ)": -0.91}, {"member": "H₂O", "note": "M and X stay bonded.", "r²SCAN+rVV10": -1.6, "r²SCAN": -1.33, "rev-vdW-DF2": -1.32, "PBE0-D3(BJ)": -1.47}, {"member": "HF", "note": "M and X stay bonded.", "r²SCAN+rVV10": -2.53, "r²SCAN": -2.34, "rev-vdW-DF2": -2.23, "PBE0-D3(BJ)": -2.42}, {"member": "HCl", "note": "A rearrangement of the film's own is taken out of it. M and X stay bonded. With the gas taken from the path's start, the film relaxes to a form 0.20 eV over its first, so energies over the bare film may be too high by as much.", "r²SCAN+rVV10": -2.1, "r²SCAN": -1.72, "rev-vdW-DF2": -1.83, "PBE0-D3(BJ)": -2.15}, {"member": "HBr", "note": "M and X stay bonded. With the gas taken from the path's start, the film relaxes to a form 0.23 eV over its first, so energies over the bare film may be too high by as much.", "r²SCAN+rVV10": -1.66, "r²SCAN": -1.25, "rev-vdW-DF2": -1.32, "PBE0-D3(BJ)": -2.07}], "agreement": {"margin": 0.1, "all methods": {"on_each_member's_sign": {"agree": 5, "disagree": 0, "too_close_to_tell": 1}, "on_each_pair's_order": {"agree": 13, "disagree": 0, "too_close_to_tell": 2}}, "r²SCAN against r²SCAN+rVV10": {"on_each_member's_sign": {"agree": 5, "disagree": 0, "too_close_to_tell": 1}, "on_each_pair's_order": {"agree": 14, "disagree": 0, "too_close_to_tell": 1}, "mean_difference": 0.28, "mean_absolute_difference_as_percent_of_the_mean_size": 19.5, "mean_absolute_difference_in_changes_between_members_as_percent_of_their_mean_size": 12.0}, "rev-vdW-DF2 against r²SCAN+rVV10": {"on_each_member's_sign": {"agree": 5, "disagree": 0, "too_close_to_tell": 1}, "on_each_pair's_order": {"agree": 14, "disagree": 0, "too_close_to_tell": 1}, "mean_difference": 0.26, "mean_absolute_difference_as_percent_of_the_mean_size": 18.1, "mean_absolute_difference_in_changes_between_members_as_percent_of_their_mean_size": 7.5}, "PBE0-D3(BJ) against r²SCAN+rVV10": {"on_each_member's_sign": {"agree": 6, "disagree": 0}, "on_each_pair's_order": {"agree": 13, "disagree": 0, "too_close_to_tell": 2}, "mean_difference": -0.112, "mean_absolute_difference_as_percent_of_the_mean_size": 13.3, "mean_absolute_difference_in_changes_between_members_as_percent_of_their_mean_size": 24.2}}}, {"quantity": "a typical energy of reaction, in eV", "methods_and_checks": ["Plane-wave PAW DFT in VASP 6.6.1, at Γ, in periodic amorphous cells with no surface, which a learned potential quenched or annealed and DFT relaxed. The learned potential PET-MAD searched the bonds, and r²SCAN+rVV10 repeated a few. The other methods are single points at its structures. A molecule H–Y splits across a bond M–X, to give M–Y and X–H. It reacts, with no second one to help it, and energies have no zero-point term. A top is a path's highest saddle, and its barrier counts from the lowest minimum found before it, inside the film. A lowest value is among the few bonds that DFT repeated, and a typical one is a mean over about three near the potential's median. Energies over the free gas include the strain of making room in a cell of fixed volume, which a surface would spare, and which can outweigh the bonds' own energies in a dense film or for a large molecule. At a metal, Y usually ends among several cations, of which M is only one and needn't be the nearest, so a film's different bonds can give much the same products. In a silicate X may have no second Si, so that the reaction there cuts no bridge between two Si. These reactions missed our thin check against measurements: the lowest energies of reaction were about 1.1 eV (530%) too low, the measured ones lay between our lowest and typical ones, and one of three orders was wrong. In small molecules all four functionals put such tops about 0.2 eV (15%) under CCSD(T)'s, so their agreement doesn't bound the error. A typical value is also unsure by about 0.2 eV (11 to 27%), from the choice of bonds. In films with a metal, a harder search moved values by up to 0.4 eV (about half their size), and a large molecule's typical ones by far more."], "members": [{"member": "H₂", "note": "It's over 2 bonds. The potential found a path of this reaction's own at only 13 of 24 random bonds. M and X stay bonded at 1 of them.", "r²SCAN+rVV10": 0.92, "r²SCAN": 1.04, "rev-vdW-DF2": 1.02, "PBE0-D3(BJ)": 0.71}, {"member": "NH₃", "note": "It's over 3 bonds. The potential found a path of this reaction's own at only 15 of 24 random bonds. A rearrangement of the film's own is taken out of it. M and X stay bonded at 3 of them. A doubt at one of them: With the gas taken from the path's start, the film relaxes to a form 0.52 eV over its first, so energies over the bare film may be too high by as much, and the barrier off by as much. A doubt at one of them: With the gas taken from the path's start, the film relaxes to a form 0.16 eV over its first, so energies over the bare film may be too high by as much, and the barrier off by as much.", "r²SCAN+rVV10": 0.87, "r²SCAN": 1.18, "rev-vdW-DF2": 1.07}, {"member": "H₂O", "note": "It's over 3 bonds. The potential found a path of this reaction's own at only 5 of 24 random bonds. M and X stay bonded at 3 of them.", "r²SCAN+rVV10": -0.85, "r²SCAN": -0.59, "rev-vdW-DF2": -0.59, "PBE0-D3(BJ)": -0.8}, {"member": "HF", "note": "It's over 3 bonds. M and X stay bonded at 3 of them.", "r²SCAN+rVV10": -1.13, "r²SCAN": -0.93, "rev-vdW-DF2": -0.86, "PBE0-D3(BJ)": -0.96}, {"member": "HCl", "note": "It's over 3 bonds. M and X stay bonded at 3 of them. A doubt at one of them: With the gas taken from the path's start, the film relaxes to a form 0.44 eV over its first, so energies over the bare film may be too high by as much.", "r²SCAN+rVV10": -0.51, "r²SCAN": -0.15, "rev-vdW-DF2": -0.27, "PBE0-D3(BJ)": -0.69}, {"member": "HBr", "note": "It's over 3 bonds. M and X stay bonded at 3 of them.", "r²SCAN+rVV10": -0.34, "r²SCAN": 0.08, "rev-vdW-DF2": -0.1, "PBE0-D3(BJ)": -0.67}]}]}